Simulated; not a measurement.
{"molecule": "Bi(SiH3)2", "what": "The cross section and rate for the ionisation of bis(silyl)bismuth by electrons, with its polarisability, in the gas", "formula": "H6BiSi2", "ligands": {"SiH3": "silyl"}, "about": "Each species is calculated as one molecule in vacuum, in its lowest form found. Molecules are chosen to fill series, and some have never been made.", "series": ["The ions of M(SiH3)2, in the gas", "The ions of BiX2, in the gas", "The ions of Bi(SiH3)ₙ, in the gas"], "method": {"structure": "The lowest form found of the neutral, a doublet, from starts that the learned potential OrbMol-v2 proposed. It was relaxed in ωB97X-D3(BJ), in PySCF.", "cross_section": "The binary-encounter-Bethe (BEB) model of Kim and Rudd (Phys. Rev. A 50, 3954), a formula with no fitted constant, on the binding and kinetic energies of Hartree–Fock orbitals from PySCF 2.15.1. Those are in def2-TZVP. The level with the largest share (94%) of the orbital that ωB97X-D3(BJ)'s ion lacks is moved to ωB97M-V's vertical ionisation energy, as is any that lies above that, and the others keep Hartree–Fock's energies, which are often too deep. The rates depend strongly on those levels, so they're rougher than the peak. It's the total over all the ions that a collision gives, but leaves out excitation followed by autoionisation. Orbitals of like energies are listed together. Atoms beyond Ne have that basis uncontracted, and SBKJC core potentials, after Huo and Kim (Chem. Phys. Lett. 319, 576). Ionisation from those cores is left out.", "on_G₀W₀'s_levels": "The same sum, on ωB97X-D3(BJ)'s orbitals in that basis, with their binding energies from PySCF's G₀W₀ (density-fitted, by analytic continuation), and with no level moved. Each estimates a band of the photoelectron spectrum, without spin–orbit coupling, though beyond about 20 eV a real band often breaks up into satellites. Levels that DFT puts deeper than 40 eV only keep DFT's energies, and are marked so. A level's make-up is Löwdin's, in the free atoms' orbitals. Each spin has levels of its own, which only roughly stand for the ion's multiplets.", "dipole_and_polarisability": "ωB97M-V without its VV10 term, in PySCF, with all electrons in x2c-TZVPPall and diffuse functions. The polarisability is the electronic part alone, from the dipole in small static fields."}, "checks_against_measurements": ["On 13 measured peak cross sections of main-group molecules (etchants, CO2 and halides of Si, Ga, Ge and Sn), BEB on Hartree–Fock's levels is off by a mean of 1.54 Å² (20.6%), and it misses the limits that were set beforehand (20% in values, 50% in their differences, and 85% of those with the right sign). Its mean signed error is -9.8%, and its largest is 3.71 Å². Its differences between related molecules are 38% off, and 10 of the 11 that are clearly not zero have the right sign. On those 13, BEB on G₀W₀'s levels is off by 22.7%, and misses the limits too. On 7 more (alcohols, oxides of nitrogen and C2H2), which are too few to judge, the two are off by 12.5% and 20.6%, or 16.1% and 19.5% with a rough value for SiMe4.", "The rates, and the cross sections away from the peak, aren't checked.", "On 240 measured photoelectron bands up to 20 eV, of 50 small closed-shell molecules with no metal (matched in order), G₀W₀ is off by a mean of 0.24 eV (1.6%) and at most 1.0 eV, which passes the limit of 3% that was set beforehand. On 58 measured first bands of closed shells, many with heavy atoms, G₀W₀ is off by a mean of 0.15 eV (1.3%) and at most 0.5 eV, which passes the limit of 3% that was set beforehand. Radicals' aren't checked.", "On 16 measured polarisabilities (of hydrides, halides, three metallocenes and OsO4), ωB97M-V is off by a mean of 0.31 Å³ (3.6%), which passes the limit of 6% that was set beforehand, as do its trends. It had no case like this one, so this counts as unchecked."], "vertical_ionisation_energy_eV": {"ωB97M-V": 7.68, "PBE0-D3(BJ)": 7.71, "r²SCAN-D4": 7.81, "B2GP-PLYP-D3(BJ)": 7.67, "CCSD(T)": 7.68}, "Hartree–Fock_orbitals_[binding_eV,kinetic_eV,electrons]": [[8.5, 10.0, 1, "moved to the ionisation energy"], [9.2, 11.5, 1], [9.5, 11.4, 1], [9.7, 12.1, 2], [13.0, 14.9, 4], [13.5, 13.6, 4], [17.5, 10.2, 1], [18.3, 10.1, 1], [19.3, 9.0, 2], [21.1, 6.8, 1], [22.1, 6.7, 1]], "BEB_cross_section_Å²": {"8 eV": 0.0708, "10 eV": 0.76, "12 eV": 2.12, "15 eV": 4.42, "20 eV": 7.99, "30 eV": 12.3, "50 eV": 14.4, "70 eV": 14.0, "100 eV": 12.7, "200 eV": 9.12, "500 eV": 4.95, "1000 eV": 2.9}, "its_peak": {"eV": 53, "Å²": 14.4}, "BEB_rate_coefficient_for_Maxwellian_electrons_m³_per_s": {"kT = 2 eV": {"value": 1.1e-15, "with_the_methods'_highest_and_lowest_ionisation_energies": [1e-15, 1.1e-15]}, "kT = 3 eV": {"value": 6.4e-15, "with_the_methods'_highest_and_lowest_ionisation_energies": [6.2e-15, 6.4e-15]}, "kT = 5 eV": {"value": 3.2e-14, "with_the_methods'_highest_and_lowest_ionisation_energies": [3.2e-14, 3.2e-14]}, "kT = 10 eV": {"value": 1.3e-13, "with_the_methods'_highest_and_lowest_ionisation_energies": [1.3e-13, 1.3e-13]}}, "on_G₀W₀'s_levels": {"G₀W₀_levels_[binding_eV,kinetic_eV,electrons,make-up]": [[8.1, 10.3, 1, "91% Bi 6p"], [9.2, 11.7, 1, "52% Bi 6p, 23% Si 3p"], [9.4, 11.8, 1, "53% Bi 6p, 24% Si 3p"], [9.5, 12.2, 1, "41% Si 3p, 41% Bi 6p"], [9.7, 12.2, 1, "43% Bi 6p, 40% Si 3p"], [12.4, 14.9, 4, "58% H 1s, 37% Si 3p"], [12.8, 13.5, 4, "54% H 1s, 41% Si 3p"], [16.4, 10.2, 1, "32% Bi 6s, 31% H 1s"], [16.8, 10.0, 1, "35% H 1s, 28% Si 3s"], [17.6, 8.9, 2, "50% Si 3s, 42% H 1s"], [18.9, 6.8, 1, "46% Bi 6s, 29% Si 3s"], [19.4, 6.9, 1, "57% Bi 6s, 22% Si 3s"]], "BEB_cross_section_Å²": {"10 eV": 0.631, "12 eV": 1.97, "15 eV": 4.67, "20 eV": 8.61, "30 eV": 13.2, "50 eV": 15.3, "70 eV": 14.9, "100 eV": 13.5, "200 eV": 9.6, "500 eV": 5.19, "1000 eV": 3.04}, "its_peak": {"eV": 52, "Å²": 15.4}, "BEB_rate_coefficient_for_Maxwellian_electrons_m³_per_s": {"kT = 2 eV": 9.9e-16, "kT = 3 eV": 6.4e-15, "kT = 5 eV": 3.3e-14, "kT = 10 eV": 1.4e-13}, "agreement": "Its first level, at 8.13 eV, is 2% above ωB97M-V's vertical ionisation energy without its spin–orbit shift. Its peak is 7% above that on Hartree–Fock's levels, and its rate at kT = 3 eV is within 1% of theirs."}, "in_ωB97M-V": {"dipole_moment_D": 0.79, "mean_polarisability_Å³": 16.8}, "atoms_in_ωB97X-D3(BJ)_Å": "Bi 0.000 0.000 0.000; Si 0.143 -0.383 -2.567; H -1.017 0.264 -3.231; H 0.105 -1.835 -2.877; H 1.391 0.190 -3.132; Si -1.868 -1.804 -0.090; H -2.671 -1.817 1.159; H -2.779 -1.551 -1.236; H -1.256 -3.145 -0.272", "run_times": ["ωB97X-D3(BJ) relaxations of a neutral species, with its vibrations, and its single points in four functionals and with spin–orbit coupling, and its ions at that structure, its Hartree–Fock orbitals and its dipole in small fields, in PySCF (9 atoms): 761 s on 4 vCPUs (AMD EPYC).", "ωB97X-D3(BJ) single points of a neutral and its cation, with the neutral's Hartree–Fock orbitals and G0W0 levels, in PySCF (9 atoms): 65 s on 4 vCPUs (AMD EPYC)."]}